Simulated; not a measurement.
{"formula": "Rb2ThSe3", "space_group": "C2/m", "property": "relaxed structure and formation energy", "method": {"name": "r²SCAN+rVV10", "program": "our DFT code"}, "notes": ["A learned potential took the relaxation's first steps, and DFT finished it. No distortion of lower symmetry was looked for, except any that an order of spins or orbitals brings, so the crystal may be unstable against one.", "The values with spin–orbit coupling rest on a further run, with no atom moved. All the others leave it out. In our tests on ThN and ThTe, the coupling raised the formation energy by 0.01 eV per atom in our DFT code, but by 0.06 and 0.03 in VASP.", "The hull is built from a list of measured and predicted phases of these elements, in the same method. Most of those were relaxed by a learned potential and then loosely by DFT, which in a few left the potential's cell as it was.", "In our tests the cohesive energies of Th to Cm missed by up to 1 eV per atom.", "A label such as Rb1 counts that element's sites, in the structure's order.", "The formation energy is relative to bcc Rb, fcc Th and trigonal Se.", "Our list of phases has no other structure of this formula, so none was compared.", "Thorium has no stable isotope, so this crystal is radioactive.", "The gap in r²SCAN+rVV10 is typically 20 to 30% too narrow, by our tests."], "values": {"formation_energy_eV_per_atom": -1.828, "energy_above_hull_meV_per_atom": 0, "cohesive_energy_eV_per_atom": 4.51, "band_gap_eV": 2.95, "gap_is_direct": false, "least_direct_gap_eV": 3.02, "density_g_per_cm3": 5.16, "volume_Å3_per_atom": 34.32, "magnetic_order": "none", "formation_energy_with_spin_orbit_eV_per_atom": -1.828, "band_gap_with_spin_orbit_eV": 2.91, "least_direct_gap_with_spin_orbit_eV": 2.96, "dimensions_of_bonding": 3, "is_polar": false, "nearest_neighbours_Å": {"Th–Se": 2.94, "Rb–Se": 3.27}, "neighbours": {"Rb1": "6 Se (2 at 3.27 and 4 at 3.59 Å) [RbSe₆ octahedron, angles 76 to 104°]", "Rb2": "6 Se (2 at 3.32 and 4 at 3.35 Å) [RbSe₆ octahedron, angles 82 to 98°]", "Rb3": "6 Se (2 at 3.33, 2 at 3.49 and 2 at 3.63 Å) [RbSe₆ octahedron, angles 75 to 108°]", "Th": "6 Se at 2.94 Å [ThSe₆ octahedron, angles 80 to 98°]", "Se1": "2 Th at 2.94 Å (100° apart) and 4 Rb (1 at 3.27, 1 at 3.32 and 2 at 3.49 Å)", "Se2": "2 Th at 2.94 Å (99° apart) and 4 Rb at 3.33 to 3.63 Å"}, "lowest_mixture_of_other_formulas": [{"formula": "Rb2Th2Se5", "space_group": "Cmce", "share_of_atoms": 0.75, "formation_energy_eV_per_atom": -1.899, "structure_is_from": "Alexandria"}, {"formula": "Rb2Se", "space_group": "Pnma", "share_of_atoms": 0.25, "formation_energy_eV_per_atom": -1.264, "structure_is_by_analogy": true}], "energy_above_that_mixture_meV_per_atom": -88}, "structure": {"cell": {"a": 7.781, "b": 13.438, "c": 8.299, "beta": 108.33}, "sites": [["Rb", "2a", 0, 0, 0], ["Rb", "2d", 0, 0.5, 0.5], ["Rb", "4g", 0, 0.3476, 0], ["Th", "4h", 0, 0.1681, 0.5], ["Se", "4i", 0.1949, 0, 0.7035], ["Se", "8j", 0.2411, 0.1879, 0.2908]], "relaxed_in": "r²SCAN+rVV10", "before_relaxation": {"source": "a calculated one from the Alexandria database", "space_group": "C2/m", "cell": {"a": 7.87, "b": 13.619, "c": 8.449, "beta": 108.49}, "sites": [["Rb", "2a", 0, 0, 0], ["Rb", "2d", 0, 0.5, 0.5], ["Rb", "4g", 0, 0.3454, 0], ["Th", "4h", 0, 0.1676, 0.5], ["Se", "4i", 0.191, 0, 0.7018], ["Se", "8j", 0.2402, 0.1898, 0.2954]]}}, "notes_on_the_results": {"notes": ["Through its 6 Se, Th shares edges with 3 Th. That count leaves out Rb.", "The Rb₂Se in the mixture lies 3 meV per atom below a measured form, which is in space group Fm-3m (COD 1535077).", "The relaxed crystal is itself among the listed phases, one from Alexandria.", "No moments survive from a start with parallel spins.", "The band gap is indirect, from Γ to the zone-boundary point k = (0, 1, 0). The least direct gap lies at the zone-boundary point k = (0, 1, 0). Here k is in the reciprocal axes of the conventional cell."], "on_the_method": {"known_error": "On compounds with a large volume per atom in our tests, it missed measured formation enthalpies by 0.06 eV per atom and volumes by 1.7% on average. Its competing phases and elements may have used any of our builds. Put on one zero, their energies agreed within 0.13 meV per atom in nine of ten, but about one magnetic run in fifty ended in another state."}}, "run_times": {"relaxation_and_ground_state": ["The learned potential PET-MAD, first guess at the structure, which DFT may not use (12 atoms): 12 s on 4 vCPUs (Intel Xeon).", "Our DFT code, r²SCAN+rVV10 single point, 2 runs (12 atoms, 3×3×3 k-mesh): 16 s and 28 s (spin-polarised) on 4 vCPUs (Intel Xeon).", "Our DFT code, r²SCAN+rVV10 single point (12 atoms, 100 k-points): 13 s on 16 vCPUs (Intel Xeon).", "Our DFT code, r²SCAN+rVV10 relaxation (12 atoms, 3×3×3 k-mesh, 5 steps): 13 s on 16 vCPUs (Intel Xeon).", "Our DFT code, r²SCAN+rVV10 single point with band energies, 2 runs (12 atoms, 3×3×3 k-mesh): 12 s (bands at 21 k-points) and 20 s (bands at 81 k-points) on 16 vCPUs (Intel Xeon).", "Our DFT code, r²SCAN+rVV10+SOC single point with band energies (12 atoms, 3×3×3 k-mesh, bands at 10 k-points): 22 s on 16 vCPUs (Intel Xeon).", "Together these used 25 vCPU-minutes."]}}